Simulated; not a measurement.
{"formula": "Bi2TeS5", "space_group": "Cmcm", "property": "Seebeck coefficient against doping and temperature", "of": {"carriers": "holes"}, "method": {"name": "Boltzmann equation at a constant relaxation time, on HSE06's bands with spin–orbit coupling, as our own script fitted them to its levels and r²SCAN's", "program": "The DFT code and BoltzTraP2 26.3.1", "known_error": "In our tests on 16 doped crystals with gaps under 1 eV in r²SCAN, it missed 66 measured coefficients by 20 μV/K in the median, and nine in ten by under 70. Our checks add no k-points between the lines that a note describes, so a value can occasionally be off by several times what they show, above all where many bands cross near an edge, as in a supercell."}, "notes": ["The undoped values hang on the gap, and the coefficient above all on the assumption that electrons and holes have the same relaxation time. At 300 K they hold only for a perfect crystal, since a real one's defects can outnumber so few carriers.", "Each mass is that of one parabolic band with as many holes and the same conductivity or Seebeck coefficient. Those are of the holes alone, and count the undoped crystal's own among them.", "While one sign of carrier conducts, the coefficient depends on how the relaxation time changes with energy, and not on its length. The second set of values has scattering in proportion to the density of states, which in doped crystals missed measurements by more, nearly always falling short, and sometimes had the wrong sign.", "The highest power factor is sought among the dopings of 10¹⁷ to 10²¹ per cm³ that give the coefficient the carriers' own sign, and leave the Fermi level within 0.5 eV of the gap.", "Doping only moves the Fermi level in the static crystal's bands, which is crude at 10²¹ per cm³. Phonon drag and polarons are left out, and whether the crystal can be so doped or so heated isn't calculated.", "The remaining notes are on the crystal's structure and ground state.", "The ground state's two gaps alone don't show whether spin–orbit coupling has inverted the bands.", "Without spin–orbit coupling, the gap in r²SCAN+rVV10 of a compound of Pb, Bi or Po can be far wider than the real one, as it is in PbTe and Bi₂Te₃."], "caution": "Some of these results are doubtful; see the notes after them.", "structure": {"cell": {"a": 5.502, "b": 13.951, "c": 12.69}, "sites": [["Bi", "8f", 0, 0.1678, 0.0675], ["Te", "4c", 0, 0.8341, 0.25], ["S", "4c", 0, 0.2904, 0.25], ["S", "8f", 0, 0.0522, 0.6133], ["S", "8f", 0, 0.3144, 0.5579]], "relaxed_in": "r²SCAN+rVV10", "starting_structure": "a calculated one from the Alexandria database"}, "values": {"net_doping_per_cm3": [1e+18, 1e+19, 1e+20, 1e+21], "seebeck_coefficient_microvolt_per_K": {"300 K": [532, 338, 168, 44], "600 K": [324, 440, 253, 96], "900 K": [-214, 146, 300, 130]}, "seebeck_coefficient_with_scattering_by_density_of_states_microvolt_per_K": {"300 K": [441, 246, 86, 29], "600 K": [-62, 350, 180, 60], "900 K": [-366, -206, 216, 86]}, "seebeck_coefficient_by_axis_microvolt_per_K": {"a": {"300 K": [533, 338, 168, 46], "600 K": [309, 441, 254, 98], "900 K": [-229, 130, 299, 129]}, "b": {"300 K": [530, 336, 170, 31], "600 K": [582, 440, 248, 78], "900 K": [295, 427, 297, 121]}, "c": {"300 K": [532, 336, 155, 20], "600 K": [250, 425, 238, 107], "900 K": [-213, 127, 311, 174]}}, "conductivity_over_relaxation_time_1e18_per_ohm_m_s": {"300 K": [0.072, 0.71, 6.1, 34], "600 K": [0.069, 0.49, 4.6, 33], "900 K": [0.73, 0.66, 3.8, 30]}, "conductivity_over_relaxation_time_by_axis_1e18_per_ohm_m_s": {"a": {"300 K": [0.19, 1.8, 16, 89], "600 K": [0.18, 1.3, 12, 87], "900 K": [2.0, 1.8, 10, 81]}, "b": {"300 K": [0.018, 0.17, 1.5, 8.7], "600 K": [0.014, 0.12, 1.1, 7.5], "900 K": [0.057, 0.11, 0.89, 6.8]}, "c": {"300 K": [0.01, 0.1, 0.87, 3.3], "600 K": [0.0096, 0.063, 0.58, 3.5], "900 K": [0.1, 0.089, 0.48, 3.8]}}, "undoped_seebeck_coefficient_microvolt_per_K": {"300 K": -494, "600 K": -327, "900 K": -248}, "undoped_seebeck_coefficient_with_scattering_by_density_of_states_microvolt_per_K": {"300 K": -745, "600 K": -504, "900 K": -369}, "undoped_seebeck_coefficient_by_axis_microvolt_per_K": {"a": {"300 K": -523, "600 K": -342, "900 K": -260}, "b": {"300 K": 560, "600 K": 322, "900 K": 254}, "c": {"300 K": -620, "600 K": -371, "900 K": -242}}, "undoped_conductivity_over_relaxation_time_1e18_per_ohm_m_s": {"300 K": 8.7e-05, "600 K": 0.07, "900 K": 0.79}, "undoped_conductivity_over_relaxation_time_by_axis_1e18_per_ohm_m_s": {"a": {"300 K": 0.00024, "600 K": 0.19, "900 K": 2.2}, "b": {"300 K": 8.3e-06, "600 K": 0.0055, "900 K": 0.054}, "c": {"300 K": 1.5e-05, "600 K": 0.011, "900 K": 0.11}}, "undoped_carriers_of_each_sign_per_cm3": {"300 K": 330000000000000.0, "600 K": 3.1e+17, "900 K": 4e+18}, "fermi_level_below_the_valence_band_top_eV": {"300 K": [-0.09, -0.03, 0.04, 0.18], "600 K": [-0.26, -0.14, -0.01, 0.16], "900 K": [-0.33, -0.26, -0.09, 0.14]}, "conductivity_mass_in_electron_masses": {"300 K": [0.39, 0.4, 0.46, 0.84], "600 K": [0.58, 0.58, 0.61, 0.86], "900 K": [0.72, 0.73, 0.75, 0.93]}, "seebeck_mass_in_electron_masses": {"300 K": [1.4, 1.4, 1.6, 1.5], "600 K": [1.6, 1.6, 1.6, 1.7], "900 K": [1.6, 1.6, 1.7, 1.7]}, "highest_power_factor_over_relaxation_time_1e10_W_per_m_K2_s": {"300 K": 17, "600 K": 36, "900 K": 54}, "doping_at_that_power_factor_per_cm3": {"300 K": 1e+20, "600 K": 3e+20, "900 K": 6e+20}, "seebeck_coefficient_at_that_power_factor_microvolt_per_K": {"300 K": 146, "600 K": 164, "900 K": 165}, "gap_of_these_bands_eV": 0.59}, "ground_state": {"method": "r²SCAN+rVV10", "program": "dft", "energy_above_hull_meV_per_atom": 122, "magnetic_order": "none"}, "notes_on_the_results": {"notes": ["The bands are r²SCAN's, corrected by a fit to HSE06's own levels at 36 k-points. Near the edges the fit misses a point that is left out of it by about 6 meV, on average.", "The bands have a gap of 0.59 eV, against a gap of 0.39 eV in r²SCAN with spin–orbit coupling. HSE06 was made self-consistent on a thin k-mesh, which can widen a narrow gap by about 0.05 eV.", "The sums count the calculated bands' states within 1.2 eV of the band edges, with BoltzTraP2's limit on the Fermi function's argument (fd._FD_XMAX) set to 60. For the second set, our script finds the mean squared velocity at each energy in bins of 0.005 meV, on up to eight randomly shifted k-meshes.", "BoltzTraP2 interpolated the bands from 996 k-points that symmetry leaves distinct, and misses further points near the edges by about 1 meV. The crystal's lattice planes lie up to 12.7 Å apart, so each k-point near a band edge was put on a line of 16 across the zone, at right angles to those planes. As a check, the sums were repeated with lines of half as many, and with a Fourier series that is smoother from one line to the next, each time with other random shifts. That changes the given tables of Seebeck coefficients and conductivities by 5% or less, with a coefficient's size taken as at least 86 μV/K and at most 500.", "The undoped crystal's own electrons and holes change the coefficient by 10 μV/K or more up to 10¹⁸ per cm³ at 600 K and up to 10¹⁹ at 900 K, and the second set's often at heavier doping and lower temperature too. Those values, of which some even have their sign reversed, hang on the gap, and on giving electrons and holes the same relaxation time.", "The values without an axis are for grains of all orientations side by side. It can conduct under 5% as well along b and along c as it does at best, so the coefficient there is of little use, and a few carriers of the other sign can set it."]}, "run_times": {"this_property": ["r²SCAN single point, 2 runs (16 atoms): 19 s (24 k-points) and 22 s (80 k-points) on 4 vCPUs.", "r²SCAN single point with band energies, 2 runs (16 atoms, 48 k-points): 8 s (bands at 23 k-points) and 18 s (bands at 73 k-points) on 16 vCPUs (AMD EPYC).", "r²SCAN single point with band energies, 2 runs (16 atoms, 48 k-points, bands at 10 k-points): 17 to 18 s each on 4 vCPUs (AMD EPYC).", "r²SCAN+SOC single point with band energies, 9 runs (16 atoms, 48 k-points): from 11 s (bands at 6 k-points) to 1.8 min (bands at 65 k-points) on 16 vCPUs, summing to 7.7 min.", "Gaussian-process model of a hybrid's correction to the bands, 3 runs: 3 to 4 s each on 4 vCPUs (AMD EPYC), summing to 10 s.", "HSE06+SOC single point with band energies, 3 runs (16 atoms, 12 k-points, light settings): from 59 s to 90 s (both of those: bands at 9 k-points) on 32 vCPUs, summing to 4.0 min.", "r²SCAN+SOC single point with band energies, 6 runs (16 atoms, 48 k-points): from 52 s to 3.0 min (both of those: bands at 90 k-points) on 16 vCPUs (Intel Xeon), summing to 12 min.", "BoltzTraP2, band interpolation and Boltzmann transport, 3 runs (16 atoms, 13 bands): from 24 s to 28 s (both of those: 996 irreducible k-points) on 4 vCPUs (AMD EPYC), summing to 78 s.", "Together these used 7.7 vCPU-hours."]}}